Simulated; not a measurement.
{"formula": "CuZn2WO6", "space_group": "P1", "property": "piezoelectric response", "method": {"name": "r²SCAN, from the Berry phases and stresses of strained cells, the Born charges and the vibrations at Γ, at 0 K, with those charges from Berry phases, and with the electronic permittivity in HSE06, in its magnetic order", "program": "dft", "known_error": "In our tests of r²SCAN on three crystals like wurtzite, d₃₃ was 2 to 20% from the measured one, and a soft crystal's coefficients, or those whose electrons' and atoms' parts largely cancel, can be much further off; none of those tests was on a magnet."}, "notes": ["Perturbation theory here doesn't take r²SCAN with spin, so the electronic permittivity, on which k² and g rest in part, is HSE06's. In our tests HSE06's electronic permittivity was 5% below the measured one in MnO, and 7 to 25% below PBEsol+U's in four oxides.", "The coefficients are the independent ones of one domain, in Voigt's notation, with x along a and y in the plane of a and b. e is for a held strain, and d for a free crystal. Both change sign in the inverted crystal.", "The values leave out spin–orbit coupling.", "The remaining notes are on the crystal's structure and ground state.", "r²SCAN can choose the wrong magnetic order, or give one to a crystal that really has none."], "caution": "The crystal's structure or ground state is in some doubt; see the notes after the results.", "structure": {"cell": {"a": 4.906, "b": 5.33, "c": 5.353, "alpha": 64.22, "beta": 63.94, "gamma": 89.94}, "sites": [["Cu", "1a", 0, 0, 0], ["Zn", "1a", 0.1927, 0.6836, 0.5421], ["Zn", "1a", 0.7523, 0.1419, 0.5541], ["W", "1a", 0.488, 0.4961, 0.0067], ["O", "1a", 0.145, 0.2356, 0.1328], ["O", "1a", 0.2398, 0.7394, 0.1435], ["O", "1a", 0.4968, 0.3368, 0.3832], ["O", "1a", 0.5476, 0.7462, 0.5903], ["O", "1a", 0.799, 0.3053, 0.8245], ["O", "1a", 0.8809, 0.8141, 0.8162]], "relaxed_in": "r²SCAN", "starting_structure": "a calculated one from the Materials Project"}, "values": {"largest_longitudinal_e_C_per_m2": 2.19, "largest_longitudinal_d_pC_per_N": 20.7, "largest_shear_d_pC_per_N": 56.8, "size_of_hydrostatic_d_pC_per_N": 28.9, "largest_longitudinal_g_mV_m_per_N": 57.6, "largest_thickness_coupling_k2_percent": 4.4, "largest_shear_thickness_coupling_k2_percent": 8.5, "largest_clamped_film_e31f_C_per_m2": 2.44, "largest_harvesting_figure_GPa": 27.8, "e_C_per_m2": {"e11": -0.03, "e12": -1.26, "e13": -1.27, "e14": -0.16, "e15": 0.35, "e16": -0.08, "e21": 0.39, "e22": 1.13, "e23": 1.34, "e24": 0.96, "e25": -0.2, "e26": -0.22, "e31": -0.13, "e32": 0.47, "e33": -0.03, "e34": -0.51, "e35": 0.02, "e36": -0.55}, "d_pC_per_N": {"d11": 13.1, "d12": -3.3, "d13": -31.2, "d14": -0.6, "d15": 7.4, "d16": 0.2, "d21": -11.4, "d22": 1.5, "d23": 29.3, "d24": 18.0, "d25": -4.8, "d26": -9.4, "d31": -2.1, "d32": 2.0, "d33": 1.3, "d34": -7.8, "d35": 1.2, "d36": -6.8}}, "ground_state": {"method": "r²SCAN", "program": "dft", "energy_above_hull_meV_per_atom": 84, "magnetic_order": "antiferromagnetic"}, "notes_on_the_results": {"notes": ["Elastic constants, with the atoms free and no field: C₁₁ = 285, C₁₂ = 126, C₁₃ = 119, C₂₂ = 273, C₂₃ = 71.4, C₃₃ = 88.1, C₄₄ = 54.0, C₅₅ = 71.5 and C₆₆ = 64.3 GPa, among others.", "The longitudinal e is largest in size along (x, y, z) = (−0.36, 0.83, 0.43), at +2.19 C/m². Of that, −0.04 comes from the electrons with the atoms held, and +2.23 from the atoms' shifts, to which the vibration at 90 cm⁻¹ (56% Zn and 34% O, by kinetic energy) gives +2.09.", "A plate's most nearly longitudinal thickness vibration has a coupling k² of up to 4.4%, with the plate's normal along (x, y, z) = (−0.38, 0.70, 0.61). Along it, the static permittivity with the cell held is 46.6, and the stiffness against stretching is 188 GPa. A shear thickness vibration's k² is up to 8.5%, with the normal along (x, y, z) = (0.53, −0.23, 0.82). Its motion is along (x, y, z) = (−0.59, −0.04, 0.81), with an e of 0.51 C/m² in size and a stiffness at zero field of 19.9 GPa. The static permittivity along that normal is 15.9.", "In a film that its substrate holds in the plane, the transverse coefficient e₃₁,f, which is the charge on its faces for a stretch in the plane, is up to 2.44 C/m² in size, with the film's normal along (x, y, z) = (0.55, −0.61, 0.57). With that normal, e₃₁,f is −2.44 C/m² for a stretch along (x, y, z) = (−0.10, 0.63, 0.77), against −0.71 for one across that. Of the −2.44, 0.00 comes from the electrons with the atoms held, and −2.44 from the atoms' shifts, to which the vibration at 90 cm⁻¹ (56% Zn and 34% O, by kinetic energy) gives −1.77. The harvesting figure e₃₁,f²/ε is up to 27.8 GPa, with the normal along (x, y, z) = (0.63, −0.48, 0.62), where e₃₁,f is 2.36 C/m² in size and the film's relative permittivity is 22.5.", "In size, the largest longitudinal d is 20.7 pC/N, along (x, y, z) = (−0.32, 0.60, 0.73). The largest voltage coefficient g of a plate with electrodes on its faces, which is d over the free crystal's permittivity, both along its normal, is 57.6 mV m/N, along (x, y, z) = (0.99, 0.00, 0.15). The largest shear coefficient of any cut is 56.8 pC/N in size, with the field along (x, y, z) = (−0.51, 0.86, −0.10), and the shear in the plane normal to the field. The hydrostatic coefficient, which is the polarisation that an equal pressure on all sides gives, is 28.9 pC/N in size.", "For comparison, the crystal was relaxed again and calculated wholly in PBEsol, with a U of 7 eV on Cu and 6.2 eV on W. Its volume there is 0.1% smaller. Its gap on the k-mesh is then 1.66 eV. That gives a largest longitudinal e of 3.01 C/m² and d of 29.2 pC/N. That relaxation, and any run in PBEsol with phonons or Berry phases, count in this record's times, but not in its values.", "The remaining notes are on the crystal's structure and ground state.", "Without a U, the gap in r²SCAN of a compound with moments on an open d shell can be several times too narrow."]}, "run_times": {"this_property": ["r²SCAN finite-difference Γ-point phonons with their ground state (20 atoms, 75 k-points, spin-polarised): 21 min on 16 vCPUs (Intel Xeon).", "r²SCAN single point with Berry-phase polarisation, 74 runs (20 atoms, spin-polarised): from 20 s to 84 s (both of those: 144 k-points) on 16 vCPUs, summing to 61 min.", "HSE06 single point (20 atoms, 24 k-points, spin-polarised): 64 s on 16 vCPUs (Intel Xeon).", "HSE06 DFPT permittivity and Born charges with their ground state (20 atoms, 24 k-points, further k-points of its own for the field's response, spin-polarised): 11 min on 32 vCPUs (Intel Xeon).", "PBEsol+U single point, 4 runs (20 atoms, spin-polarised): from 22 s (24 k-points, light settings) to 58 s (48 k-points) on 4 vCPUs (Intel Xeon), summing to 2.7 min.", "PBEsol+U single point (20 atoms, 196 k-points, spin-polarised): 39 s on 16 vCPUs (Intel Xeon).", "PBEsol+U search for the lowest filling of the orbitals, 2 runs (20 atoms, spin-polarised, light settings): 24 s (18 k-points) and 56 s (12 k-points) on 4 vCPUs (Intel Xeon).", "PBEsol+U relaxation (20 atoms, 48 k-points, spin-polarised, 7 steps): 30 s on 16 vCPUs (Intel Xeon).", "PBEsol+U single point with band energies, 3 runs (20 atoms, 196 k-points, spin-polarised): from 19 s (bands at 15 k-points) to 71 s (bands at 178 k-points) on 16 vCPUs, summing to 2.4 min.", "PBEsol+U DFPT Γ-point phonons, permittivity and Born charges with their ground state (20 atoms, 75 k-points, further k-points of its own for the field's response, spin-polarised): 5.7 min on 16 vCPUs (Intel Xeon).", "PBEsol+U single point with Berry-phase polarisation, 13 runs (20 atoms, 144 k-points, spin-polarised): 19 to 57 s each on 16 vCPUs, summing to 6.7 min.", "Together these used 32 vCPU-hours."]}}